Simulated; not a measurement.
{"formula": "NbO2", "space_group": "P2_1/c", "property": "Bader charges", "method": {"name": "r²SCAN, with Bader's analysis of the density", "program": "our DFT code", "known_error": "In our tests on over 100 crystals, our DFT code's and VASP's mean charges of an element differed by 0.01 e in the median, and by about 0.3 e at most, in perchlorates, where our DFT code's match a calculation with all the electrons."}, "notes": ["A Bader charge is not an oxidation state: in a salt it's usually smaller, and in an alloy it also counts how the atoms share the space.", "Our own script averages the atoms' charges, and gives any maximum of the density on a bond between two like atoms of a non-metal or metalloid to those atoms."], "caution": "The crystal's structure or ground state is in some doubt; see the notes after the results.", "structure": {"cell": {"a": 5.692, "b": 4.845, "c": 5.7, "beta": 116.53}, "sites": [["Nb", "4e", 0.2309, 0.0227, 0.2156], ["O", "4e", 0.1242, 0.7281, 0.404], ["O", "4e", 0.4045, 0.1997, 0.6083]], "relaxed_in": "r²SCAN", "starting_structure": "a calculated one from the Open Quantum Materials Database"}, "values": {"mean_charges_e": {"Nb": 2.46, "O": -1.23}, "mean_basin_volumes_Å3": {"Nb": 10.2, "O": 12.5}}, "ground_state": {"method": "r²SCAN", "program": "our DFT code", "energy_above_hull_meV_per_atom": 0, "magnetic_order": "none"}, "notes_on_the_results": {"notes": ["The remaining notes are on the crystal's structure and ground state.", "In r²SCAN, a gap as narrow as this crystal's is often half the real one, or less."]}, "run_times": {"this_property": ["Our DFT code, r²SCAN single point with Bader charges (12 atoms, 256 k-points): 20 s on 4 vCPUs (AMD EPYC)."]}}